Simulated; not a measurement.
{"formula": "TlMnSbI6", "space_group": "P312", "property": "band gap", "method": {"name": "HSE06, without phonons or spin–orbit coupling, but for the values that name the coupling", "program": "dft", "known_error": "In our tests on 44 magnetic insulators of 3d metals, HSE06 missed the measured gap, mostly an edge of absorption, by 0.7 eV on average, and was usually too wide."}, "notes": ["Whether the gap is direct is judged in the zone of the magnetic cell, which is twice as large as the crystal's primitive cell and folds its bands.", "Excitations within a partly filled d shell can absorb light far below this gap.", "That is with the moments along c, and is only an estimate, since a magnet's band edges may be other states in the two methods.", "The remaining notes are on the crystal's structure and ground state.", "r²SCAN+U+rVV10 can choose the wrong magnetic order, or give one to a crystal that really has none."], "caution": "The crystal's structure or ground state is in some doubt; see the notes after the results.", "values": {"band_gap_eV": 2.62, "gap_type": "indirect", "least_direct_gap_eV": 2.69, "band_gap_with_spin_orbit_eV": 2.29, "sizes_of_the_largest_moments_within_atomic_spheres_μB": {"Mn": 4.62}}, "structure": {"cell": {"a": 7.602, "c": 7.402}, "sites": [["Tl", "1a", 0, 0, 0], ["Mn", "1d", "1/3", "2/3", 0.5], ["Sb", "1f", "2/3", "1/3", 0.5], ["I", "6l", 0.0112, 0.3716, 0.7328]], "relaxed_in": "r²SCAN+U+rVV10 (U = 1.7 eV on Mn)", "starting_structure": "a calculated one from the Alexandria database"}, "ground_state": {"method": "r²SCAN+U+rVV10", "program": "dft", "energy_above_hull_meV_per_atom": 41, "band_gap_eV": 2.28, "band_gap_with_spin_orbit_eV": 1.94, "magnetic_order": "antiferromagnetic"}, "notes_on_the_results": {"notes": ["The gap with spin–orbit coupling is HSE06's, less the 0.33 eV that the coupling takes from the gap in r²SCAN+U+rVV10 on this structure.", "The remaining notes are on the crystal's structure and ground state.", "The spins lie 7.4 Å or more apart and hardly couple, so they would be paramagnetic at all but the lowest temperatures.", "The ground state's band edges weren't searched for again with spin–orbit coupling, so its gap with that may be too wide."]}, "run_times": {"this_property": ["HSE06 single point with band energies (18 atoms, 12 k-points, bands at 3 k-points, spin-polarised): 1.7 min on 32 vCPUs (Intel Xeon).", "PBEsol+U single point (18 atoms, 4 k-points, spin-polarised): 10 s on 4 vCPUs (Intel Xeon).", "HSE06 single point (18 atoms, 12 k-points, spin-polarised): 52 s on 16 vCPUs (Intel Xeon).", "Together these used 68 vCPU-minutes."]}}